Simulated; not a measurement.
{"formula": "AcSb3S6", "space_group": "P2_1/m", "property": "Bader charges", "method": {"name": "r²SCAN+rVV10, with Bader's analysis of the density", "program": "our DFT code", "known_error": "In our tests on over 100 crystals, our DFT code's and VASP's mean charges of an element differed by 0.01 e in the median, and by about 0.3 e at most, in perchlorates, where our DFT code's match a calculation with all the electrons."}, "notes": ["Sites are numbered by element in the order of the structure's list, and are given only where an element's atoms differ by 0.05 e or more.", "A Bader charge is not an oxidation state: in a salt it's usually smaller, and in an alloy it also counts how the atoms share the space.", "Our own script averages the atoms' charges, and gives any maximum of the density on a bond between two like atoms of a non-metal or metalloid to those atoms.", "The values leave out spin–orbit coupling.", "The remaining notes are on the crystal's structure and ground state.", "Without spin–orbit coupling, a narrow gap in r²SCAN+rVV10 of a compound of Sb, Te, Hg or Tl can be too wide as well as too narrow."], "structure": {"cell": {"a": 11.66, "b": 3.96, "c": 11.682, "beta": 101.38}, "sites": [["Ac", "2e", 0.1878, 0.25, 0.0275], ["Sb", "2e", 0.3351, 0.25, 0.4241], ["Sb", "2e", 0.5871, 0.25, 0.1618], ["Sb", "2e", 0.9666, 0.25, 0.6937], ["S", "2e", 0.1249, 0.25, 0.4533], ["S", "2e", 0.2718, 0.25, 0.7885], ["S", "2e", 0.6154, 0.25, 0.4367], ["S", "2e", 0.6129, 0.25, 0.9566], ["S", "2e", 0.7842, 0.25, 0.768], ["S", "2e", 0.9633, 0.25, 0.1267]], "relaxed_in": "r²SCAN+rVV10", "starting_structure": "a calculated one from the Open Quantum Materials Database"}, "values": {"mean_charges_e": {"Ac": 2.05, "Sb": 1.28, "S": -0.98}, "charges_of_unlike_sites_e": {"S1": -0.83, "S2": -0.9, "S3": -0.86, "S4": -1.07, "S5": -1.05, "S6": -1.2}, "mean_basin_volumes_Å3": {"Ac": 23.0, "Sb": 23.5, "S": 28.2}}, "ground_state": {"method": "r²SCAN+rVV10", "program": "our DFT code", "energy_above_hull_meV_per_atom": 13, "magnetic_order": "none"}, "run_times": {"this_property": ["Our DFT code, r²SCAN+rVV10 single point with Bader charges (20 atoms, 80 k-points): 63 s on 16 vCPUs (Intel Xeon)."]}}